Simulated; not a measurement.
{"formula": "Mg3IrH5", "space_group": "C2", "property": "band gap", "method": {"name": "HSE06, without phonons or spin–orbit coupling, but for the values that name the coupling", "program": "dft", "known_error": "In our tests on nine compounds of Pd, Pt or Ir without moments, none an oxide, fluoride or chloride, HSE06 missed the measured gap by 0.3 eV on average, either way."}, "notes": ["In our tests on eight semiconductors of Ru or Ir, HSE06's gaps were 0.3 eV wider than measured on average, and r²SCAN's were the nearer in six.", "HSE06's band edges were sought on its k-mesh, at points where the ground state's bands lie at or near their edges, and where its own levels pointed to a narrower gap. So a place that symmetry doesn't fix is usually taken from those bands, and is only rough.", "The change that spin–orbit coupling makes to the gap is from HSE06 made self-consistent with it.", "Coordinates of k are in the reciprocal axes of the conventional cell."], "structure": {"cell": {"a": 8.374, "b": 4.827, "c": 5.434, "beta": 116.61}, "sites": [["Mg", "2a", 0, 0, 0], ["Mg", "4c", 0.1403, 0.5262, 0.3845], ["Ir", "2b", 0, 0.0449, 0.5], ["H", "2a", 0, 0.5819, 0], ["H", "4c", 0.1316, 0.279, 0.7232], ["H", "4c", 0.1356, 0.8082, 0.7123]], "relaxed_in": "r²SCAN", "starting_structure": "a calculated one from the Alexandria database"}, "values": {"band_gap_eV": 0.4, "gap_type": "indirect", "valence_top_at": "Γ", "conduction_bottom_at": "zone-boundary point k = (1, 0, −0.5)", "least_direct_gap_eV": 1.8, "least_direct_gap_at": "near k = (0.16, 0.18, −0.1)", "band_gap_with_spin_orbit_eV": 0.45, "least_direct_gap_with_spin_orbit_eV": 1.8}, "ground_state": {"method": "r²SCAN", "program": "dft", "energy_above_hull_meV_per_atom": 16, "band_gap_eV": 0.12, "band_gap_with_spin_orbit_eV": 0.17, "magnetic_order": "none"}, "run_times": {"this_property": ["HSE06 single point with band energies, 2 runs (9 atoms): 4 s (36 k-points, bands at 2 k-points) and 35 s (180 k-points, bands at 6 k-points) on 16 vCPUs.", "HSE06 single point (9 atoms, 180 k-points): 22 s on 16 vCPUs (Intel Xeon).", "HSE06+SOC single point with band energies (9 atoms, 36 k-points, bands at 2 k-points): 37 s on 16 vCPUs (Intel Xeon).", "Together these used 26 vCPU-minutes."]}}